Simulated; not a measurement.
{"formula": "C13H13BrN2O3", "space_group": "P-1", "property": "orbital make-up of the electronic states", "method": {"name": "r²SCAN+rVV10, with Löwdin's projections of the states", "program": "our DFT code", "known_error": "In our tests on 61 crystals, our DFT code and VASP agreed within 0.05 eV on a centre and 1 point on a share nine times in ten, but another choice of orbitals often changes a share by 10 to 60% of itself, and typically moves a centre by 0.1 eV, or by 0.3 for an early metal's d and 0.7 for a metal's p."}, "notes": ["Our DFT code projects the states on free atoms' orbitals, made orthogonal by Löwdin's method, and our own script averages over energy, so counts and shares are approximate.", "A shell's centre is the mean energy of the middle 80% of its filled states, over all its element's atoms, and its marks are the means around their 10% and 90% points. Its count includes its share of the bonds, so a formally empty shell has one too.", "What a shell has below the lowest energy that is counted, as in the 2s bands of N, O and F, is left out, so its count can be short.", "Energies are from the valence-band top, and states are counted down to −12 eV. A shell may have gaps between its marks, so its centre is a mean and needn't be a level. Weight in a distant band can pull a mark far out, and the centre too.", "The shares of the highest filled and the lowest empty state are means over any states that are degenerate with them. Those within 0.3 eV can differ, since a flatter band nearby can outweigh that state.", "The rest of the states lies in shells that aren't named, such as most elements' outer s, or in no orbital, as between the atoms.", "These states are calculated without spin–orbit coupling, which would split Br 4p.", "The remaining notes are on the crystal's structure and ground state.", "In a crystal of molecules, the gap in r²SCAN+rVV10 was typically 35 to 45% narrower than by G₀W₀ in our tests."], "values": {"filled_shells": {"C 2p": {"electrons_per_atom": 2.7, "centre_eV": -4.73, "lower_mark_eV": -8.7, "upper_mark_eV": -0.9}, "H 1s": {"electrons_per_atom": 0.6, "centre_eV": -5.16, "lower_mark_eV": -9.1, "upper_mark_eV": -2.5}, "O 2p": {"electrons_per_atom": 4.3, "centre_eV": -3.79, "lower_mark_eV": -7.5, "upper_mark_eV": -0.7}, "N 2p": {"electrons_per_atom": 3.4, "centre_eV": -4.56, "lower_mark_eV": -9.7, "upper_mark_eV": -0.3}, "Br 4p": {"electrons_per_atom": 5.0, "centre_eV": -2.13, "lower_mark_eV": -5.2, "upper_mark_eV": -0.6}}, "shares_within_0.3_eV_of_the_valence_band_top_percent": {"C 2p": 40, "N 2p": 24, "O 2p": 20, "Br 4p": 12, "H 1s": 3, "the rest": 1}, "shares_within_0.3_eV_of_the_conduction_band_bottom_percent": {"C 2p": 72, "O 2p": 12, "N 2p": 6, "H 1s": 3, "Br 4p": 1, "the rest": 7}, "shares_of_the_highest_filled_state_percent": {"N 2p": 37, "C 2p": 28, "O 2p": 28, "H 1s": 4, "Br 4p": 2, "the rest": 1}, "shares_of_the_lowest_empty_state_percent": {"C 2p": 67, "O 2p": 13, "N 2p": 9, "H 1s": 4, "the rest": 7}}, "structure": {"cell": {"a": 8.25, "b": 8.645, "c": 10.041, "alpha": 100.05, "beta": 106.03, "gamma": 109.21}, "sites": [["C", "2i", 0.0245, 0.3118, 0.1073], ["C", "2i", 0.1315, 0.6415, 0.9305], ["C", "2i", 0.1863, 0.5502, 0.832], ["C", "2i", 0.191, 0.4213, 0.6098], ["C", "2i", 0.1978, 0.1781, 0.022], ["C", "2i", 0.2258, 0.09, 0.4237], ["C", "2i", 0.2272, 0.0004, 0.526], ["C", "2i", 0.2608, 0.6724, 0.0667], ["C", "2i", 0.2747, 0.7617, 0.2129], ["C", "2i", 0.3828, 0.2294, 0.4415], ["C", "2i", 0.3869, 0.0525, 0.6455], ["C", "2i", 0.4526, 0.8094, 0.3344], ["C", "2i", 0.4586, 0.7217, 0.4388], ["H", "2i", 0.1011, 0.0524, 0.3308], ["H", "2i", 0.1096, 0.3894, 0.4957], ["H", "2i", 0.1063, 0.8913, 0.5137], ["H", "2i", 0.162, 0.681, 0.2395], ["H", "2i", 0.1766, 0.0869, 0.0846], ["H", "2i", 0.1986, 0.3073, 0.639], ["H", "2i", 0.1976, 0.1173, 0.9175], ["H", "2i", 0.2496, 0.8767, 0.2052], ["H", "2i", 0.3282, 0.2872, 0.0826], ["H", "2i", 0.3303, 0.5141, 0.6345], ["H", "2i", 0.3346, 0.6138, 0.4238], ["H", "2i", 0.3789, 0.2995, 0.3621], ["H", "2i", 0.4876, 0.5967, 0.114], ["O", "2i", 0.048, 0.2325, 0.99], ["O", "2i", 0.1006, 0.4948, 0.689], ["O", "2i", 0.1263, 0.3399, 0.2306], ["N", "2i", 0.3348, 0.5263, 0.8993], ["N", "2i", 0.3763, 0.6026, 0.0427], ["Br", "2i", 0.3834, 0.9266, 0.7836]], "relaxed_in": "r²SCAN+rVV10", "starting_structure": "a measured one from the Crystallography Open Database"}, "ground_state": {"method": "r²SCAN+rVV10", "program": "our DFT code", "energy_above_hull_meV_per_atom": 273, "magnetic_order": "none"}, "run_times": {"this_property": ["Our DFT code, r²SCAN+rVV10 single point with density of states (64 atoms, 48 k-points, 336-point k-mesh for the density of states): 2.5 min on 16 vCPUs (AMD EPYC)."]}}